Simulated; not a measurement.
{"formula": "C8H14N2O9Sr", "space_group": "C2/c", "property": "band gap", "method": {"name": "HSE06, without phonons or spin–orbit coupling, but for the values that name the coupling", "program": "dft"}, "notes": ["Coordinates of k are in the reciprocal axes of the conventional cell."], "caution": "The crystal's structure or ground state is in some doubt; see the notes after the results.", "structure": {"cell": {"a": 23.526, "b": 6.633, "c": 7.964, "beta": 100.95}, "sites": [["Sr", "4e", 0, 0.125, 0.25], ["C", "8f", 0.0912, 0.1765, 0.9411], ["C", "8f", 0.1375, 0.2603, 0.0839], ["C", "8f", 0.2142, 0.4284, 0.9738], ["C", "8f", 0.2267, 0.0767, 0.0717], ["O", "4e", 0, 0.5046, 0.25], ["O", "8f", 0.0406, 0.1687, 0.975], ["O", "8f", 0.0804, 0.2732, 0.4815], ["O", "8f", 0.1037, 0.1191, 0.8033], ["O", "8f", 0.1864, 0.4127, 0.446], ["N", "8f", 0.195, 0.2649, 0.0438], ["H", "8f", 0.011, 0.4066, 0.8474], ["H", "8f", 0.0873, 0.2227, 0.5986], ["H", "8f", 0.1175, 0.329, 0.4655], ["H", "8f", 0.1244, 0.4109, 0.1158], ["H", "8f", 0.1385, 0.1655, 0.1966], ["H", "8f", 0.2014, 0.0453, 0.5005], ["H", "8f", 0.2323, 0.0363, 0.2073]], "relaxed_in": "r²SCAN+rVV10", "starting_structure": "a measured one from the Crystallography Open Database"}, "values": {"band_gap_eV": 6.04, "gap_type": "indirect, but nearly direct", "valence_top_at": "zone-boundary point k = (1, 0, 0)", "conduction_bottom_at": "zone-boundary point k = (0.5, 0.5, 0)", "least_direct_gap_eV": 6.06, "least_direct_gap_at": "zone-boundary point k = (1, 0, 0)", "band_gap_with_spin_orbit_eV": 6.04}, "ground_state": {"method": "r²SCAN+rVV10", "program": "dft", "energy_above_hull_meV_per_atom": 127, "band_gap_eV": 4.91, "magnetic_order": "none"}, "notes_on_the_results": {"notes": ["Spin–orbit coupling doesn't change the gap in r²SCAN on this structure, and so is taken not to change HSE06's.", "The remaining notes are on the crystal's structure and ground state.", "Its volume ends 5% smaller than in the measured structure from which it began."], "on_the_method": {"known_error": "In our tests on 19 crystals other than halides to which it gave over 6 eV, HSE06 missed the measured gap, mostly an edge of absorption, by 0.65 eV on average, and was usually too narrow."}}, "run_times": {"this_property": ["HSE06 single point with band energies (68 atoms, 9 k-points, bands at 5 k-points): 31 s on 16 vCPUs (AMD EPYC).", "r²SCAN single point, 2 runs (68 atoms): 7 s (15 k-points) and 17 s (72 k-points) on 16 vCPUs (AMD EPYC).", "r²SCAN single point with band energies, 2 runs (68 atoms, 15 k-points): 14 s (bands at 24 k-points) and 24 s (bands at 49 k-points) on 16 vCPUs (AMD EPYC).", "r²SCAN+SOC single point with band energies (68 atoms, 15 k-points, with a search for the band edges over many further k-points): 25 s on 16 vCPUs (AMD EPYC).", "Together these used 31 vCPU-minutes.", "Of these, the runs added for a study of the band edges with spin–orbit coupling (methods run: r²SCAN, r²SCAN+SOC) used 23 vCPU-minutes.", "A calculation may also rest on runs that weren't added for it."]}}